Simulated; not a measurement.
{"formula": "Sr2CoN2", "space_group": "C2/m", "property": "Bader charges", "method": {"name": "r²SCAN, with Bader's analysis of the density", "program": "our DFT code", "known_error": "In our tests on over 100 crystals, our DFT code's and VASP's mean charges of an element differed by 0.01 e in the median, and by about 0.3 e at most, in perchlorates, where our DFT code's match a calculation with all the electrons."}, "notes": ["Sites are numbered by element in the order of the structure's list, and are given only where an element's atoms differ by 0.05 e or more.", "A Bader charge is not an oxidation state: in a salt it's usually smaller, and in an alloy it also counts how the atoms share the space.", "Our own script averages the atoms' charges, and gives any maximum of the density on a bond between two like atoms of a non-metal or metalloid to those atoms.", "The remaining notes are on the crystal's structure and ground state.", "r²SCAN can choose the wrong magnetic order, or give one to a crystal that really has none."], "caution": "The crystal's structure or ground state is in some doubt; see the notes after the results.", "values": {"mean_charges_e": {"Sr": 1.4, "Co": 0.48, "N": -1.64}, "charges_of_unlike_sites_e": {"N1": -1.71, "N2": -1.57}, "mean_basin_volumes_Å3": {"Sr": 18.9, "Co": 17.2, "N": 17.0}}, "structure": {"cell": {"a": 11.342, "b": 5.286, "c": 7.177, "beta": 124.22}, "sites": [["Sr", "4i", 0.0531, 0, 0.2865], ["Sr", "4i", 0.3197, 0, 0.9082], ["Co", "4i", 0.3719, 0, 0.3788], ["N", "4i", 0.1941, 0, 0.116], ["N", "4i", 0.4736, 0, 0.6832]], "relaxed_in": "r²SCAN", "starting_structure": "a calculated one from the Alexandria database"}, "ground_state": {"method": "r²SCAN", "program": "our DFT code", "energy_above_hull_meV_per_atom": 50, "magnetic_order": "antiferromagnetic"}, "notes_on_the_results": {"notes": ["The remaining notes are on the crystal's structure and ground state.", "The crystal lies 50 meV per atom above another structure of this formula, one built by analogy with a form of Sr₂NiN₂, in space group I4/mmm.", "Without a U, the gap in r²SCAN of a compound with moments on an open d shell can be several times too narrow."]}, "run_times": {"this_property": ["Our DFT code, r²SCAN single point with Bader charges (20 atoms, 144 k-points, spin-polarised): 87 s on 16 vCPUs (AMD EPYC)."]}}